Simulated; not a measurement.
{"formula": "Ce6WO12", "space_group": "R-3", "property": "electric field gradients and quadrupole couplings", "method": {"name": "r²SCAN+U (U = 1 eV on Ce and 3 eV on W)", "program": "dft", "known_error": "In our tests on 74 crystals, none a known magnet or with a U, 83 quadrupole couplings lay typically 10% from the measured ones, but small ones can be far off, and in four salts with nearly degenerate d orbitals Fe's Mössbauer splittings were mostly 1.6 to 3 times too large."}, "notes": ["The gradients are for atoms at rest. Vzz is the tensor's principal value of largest size. A coupling is the size of eQVzz/h, for the isotope's tabulated quadrupole moment Q (Stone, IAEA, INDC(NDS)-0833, 2021). A site's number counts its element's sites in the structure's order.", "Spin–orbit coupling is left out, which can move the gradients at and beside Ce and W. In our tests it moved some heavy elements' by next to nothing, and Bi's in Bi₂Se₃ by over half.", "We haven't compared a gradient at W with measurement, so the known error doesn't cover it.", "The gradients are those of the magnetic state, whose order, uneven filling of the orbitals or slight distortion can give a site a gradient or an asymmetry that the structure's symmetry forbids. Where it makes a site's atoms differ, the largest is given. An NQR line leaves out the hyperfine field of that order, which would split it.", "The remaining notes are on the crystal's structure and ground state.", "The magnetic orders were compared without spin–orbit coupling, which is strong on W, and can change which is lowest.", "r²SCAN+U can choose the wrong magnetic order, or give one to a crystal that really has none."], "caution": "Some of these results are doubtful; see the notes after them.", "values": {"sites": {"Ce": {"Vzz_1e21_V_per_m2": null}, "W": {"Vzz_1e21_V_per_m2": -11.4, "asymmetry": 0.0}, "O1": {"Vzz_1e21_V_per_m2": 1.77, "asymmetry": 0.76, "Vzz_axis": "at 83° to its shortest bond (to Ce)", "isotope": "17O", "quadrupole_coupling_size_MHz": 1.1, "highest_NQR_line_MHz": 0.301}, "O2": {"Vzz_1e21_V_per_m2": 2.31, "asymmetry": 0.57, "Vzz_axis": "at 13° to its shortest bond (to W)", "isotope": "17O", "quadrupole_coupling_size_MHz": 1.43, "highest_NQR_line_MHz": 0.406}}}, "structure": {"cell": {"a": 10.179, "c": 9.675}, "sites": [["Ce", "18f", 0.0484, 0.256, 0.6532], ["W", "3a", 0, 0, 0], ["O", "18f", 0.0359, 0.2254, 0.4021], ["O", "18f", 0.0409, 0.1869, 0.8952]], "relaxed_in": "r²SCAN+U (U = 1 eV on Ce and 3 eV on W)", "starting_structure": "a calculated one from the Alexandria database"}, "ground_state": {"method": "r²SCAN+U", "program": "dft", "energy_above_hull_meV_per_atom": 8, "magnetic_order": "ferromagnetic", "kind_of_order_is_decided_in_this_method": false}, "notes_on_the_results": {"notes": ["In 10²¹ V/m², Vzz comes out as −15.9 (asymmetry 0.57) at Ce. That isn't given as a value, since the f shell may be partly filled, and this calculation can't be relied on for which of its orbitals are filled.", "By Löwdin's projections, O1's p orbital along the axis of Vzz holds 1.63 electrons, and the two across it 1.64 each on average; O2's p orbital along the axis of Vzz holds 1.62 electrons, and the two across it 1.67 each on average. These counts move charge from anions to cations, so they compare only between sites with like neighbours, and to about 0.03 electron. In our tests an imbalance of under 0.2 electron followed the gradient poorly.", "At W, a coarser mesh of k-points may change the gradient by up to a quarter, or by 0.04 × 10²¹ V/m² where it is small.", "The remaining notes are on the crystal's structure and ground state.", "One compound that might be among its lowest competing phases, Ce₁₆O₂₇ (from the Materials Project, space group P1, with 86 atoms in its primitive cell), went uncalculated, so the energy above the hull may be too low.", "The lowest calculated mixture of competing phases rests on the fitted energy of W, with which that metal's compounds are usually off by 0.1 eV for each of its atoms, and seldom by over 0.3. Alloys and other metal-rich compounds of W are left out in r²SCAN+U, and one of them might lower the mixture.", "The magnetic order is undecided, since the lowest states are too close to rank with confidence.", "The W ions lie on a symmetry axis and, by a rough count from the net moment, may have their d level partly filled. Uniform strains that split it led to no clearly lower state, but no run started from a Jahn–Teller distortion that alternates from ion to ion. So r²SCAN+U could have missed a gap that needs such a distortion, or an order of the orbitals or charges.", "The electrons with a U may settle in several states, and this is the lowest that a search found in this cell.", "The ground state's Fermi level lies less than 0.1 eV below a gap of about 1.1 eV, with 1 hole between them for every 19 atoms.", "The crystal comes out as a metal with its U, which suits insulators: a U favours moments, and an order of charges or orbitals that would open a gap can be missed."]}, "run_times": {"this_property": ["r²SCAN+U single point with electric field gradients, 2 runs (19 atoms, spin-polarised): 67 s (320 k-points) and 5.2 min (800 k-points) on 16 vCPUs.", "r²SCAN+U single point (19 atoms, 320 k-points, spin-polarised): 85 s on 16 vCPUs (AMD EPYC).", "Together these used 2.1 vCPU-hours."]}}